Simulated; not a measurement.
{"formula": "C6H8N10S2Zn", "space_group": "P-1", "property": "orbital make-up of the electronic states", "method": {"name": "r²SCAN+rVV10, with Löwdin's projections of the states", "program": "our DFT code", "known_error": "In our tests on 61 crystals, our DFT code and VASP agreed within 0.05 eV on a centre and 1 point on a share nine times in ten, but another choice of orbitals often changes a share by 10 to 60% of itself, and typically moves a centre by 0.1 eV, or by 0.3 for an early metal's d and 0.7 for a metal's p."}, "notes": ["Our DFT code projects the states on free atoms' orbitals, made orthogonal by Löwdin's method, and our own script averages over energy, so counts and shares are approximate.", "A shell's centre is the mean energy of the middle 80% of its filled states, over all its element's atoms, and its marks are the means around their 10% and 90% points. Its count includes its share of the bonds, so a formally empty shell has one too.", "In our tests against measurement (in arXiv:1505.05245 and arXiv:2007.11150), r²SCAN put the d states of Zn and Cd 1.6 to 3.2 eV too high.", "Energies are from the valence-band top, and states are counted down to −12 eV, or −17 for Zn 3d. A shell may have gaps between its marks, so its centre is a mean and needn't be a level. Weight in a distant band can pull a mark far out, and the centre too.", "The shares of the highest filled and the lowest empty state are means over any states that are degenerate with them. Those within 0.3 eV can differ, since a flatter band nearby can outweigh that state.", "The rest of the states lies in shells that aren't named, such as most elements' outer s, or in no orbital, as between the atoms. Most metals' empty p shells aren't projected on, so their neighbours' counts and shares take in part of that weight.", "The remaining notes are on the crystal's structure and ground state.", "r²SCAN makes azides too stable beside N₂. So an azide can seem stable though the real one would release energy by giving off N₂.", "In a crystal of molecules, the gap in r²SCAN+rVV10 was typically 35 to 45% narrower than by G₀W₀ in our tests."], "caution": "Some of these results are doubtful; see the notes after them.", "structure": {"cell": {"a": 7.843, "b": 8.174, "c": 9.951, "alpha": 95.28, "beta": 99.31, "gamma": 98.97}, "sites": [["Zn", "2i", 0.2174, 0.2946, 0.2818], ["C", "2i", 0.0904, 0.6979, 0.9326], ["C", "2i", 0.1051, 0.9472, 0.8547], ["C", "2i", 0.1665, 0.6224, 0.4053], ["C", "2i", 0.1978, 0.7415, 0.5139], ["C", "2i", 0.2349, 0.7771, 0.0209], ["C", "2i", 0.2889, 0.4765, 0.5631], ["N", "2i", 0.0152, 0.7926, 0.8395], ["N", "2i", 0.0678, 0.0627, 0.7733], ["N", "2i", 0.2168, 0.4723, 0.4319], ["N", "2i", 0.2894, 0.1002, 0.3645], ["N", "2i", 0.3152, 0.3596, 0.9234], ["N", "2i", 0.3293, 0.3898, 0.0409], ["N", "2i", 0.346, 0.3485, 0.6186], ["N", "2i", 0.3468, 0.4264, 0.1615], ["N", "2i", 0.3989, 0.0234, 0.334], ["N", "2i", 0.4973, 0.0532, 0.6921], ["H", "2i", 0.0515, 0.9604, 0.2893], ["H", "2i", 0.0338, 0.5676, 0.9257], ["H", "2i", 0.1369, 0.1802, 0.7981], ["H", "2i", 0.1086, 0.6358, 0.3013], ["H", "2i", 0.175, 0.8685, 0.5186], ["H", "2i", 0.318, 0.7288, 0.0995], ["H", "2i", 0.3485, 0.2425, 0.5578], ["H", "2i", 0.4116, 0.3653, 0.7163], ["S", "2i", 0.2974, 0.6671, 0.6585], ["S", "2i", 0.2834, 0.9821, 0.9884]], "relaxed_in": "r²SCAN+rVV10", "starting_structure": "a measured one from the Crystallography Open Database"}, "values": {"filled_shells": {"Zn 3d": {"electrons_per_atom": 9.9, "centre_eV": -5.66, "lower_mark_eV": -7.3, "upper_mark_eV": -4.0}, "C 2p": {"electrons_per_atom": 2.6, "centre_eV": -5.62, "lower_mark_eV": -10.0, "upper_mark_eV": -1.1}, "N 2p": {"electrons_per_atom": 3.5, "centre_eV": -5.06, "lower_mark_eV": -9.1, "upper_mark_eV": -0.7}, "H 1s": {"electrons_per_atom": 0.6, "centre_eV": -7.6, "lower_mark_eV": -10.4, "upper_mark_eV": -4.8}, "S 3p": {"electrons_per_atom": 3.8, "centre_eV": -3.87, "lower_mark_eV": -8.1, "upper_mark_eV": -1.4}}, "shares_within_0.3_eV_of_the_valence_band_top_percent": {"C 2p": 43, "N 2p": 42, "S 3p": 13, "the rest": 1}, "shares_within_0.3_eV_of_the_conduction_band_bottom_percent": {"C 2p": 53, "N 2p": 17, "S 3p": 15, "H 1s": 1, "the rest": 14}, "shares_of_the_highest_filled_state_percent": {"C 2p": 43, "N 2p": 41, "S 3p": 14, "the rest": 2}, "shares_of_the_lowest_empty_state_percent": {"C 2p": 49, "N 2p": 19, "S 3p": 15, "H 1s": 1, "the rest": 15}}, "ground_state": {"method": "r²SCAN+rVV10", "program": "our DFT code", "energy_above_hull_meV_per_atom": 295, "magnetic_order": "none"}, "notes_on_the_results": {"notes": ["What a shell has below the lowest energy that is counted, as in the 2s bands of N, O and F, is left out, so its count can be short. That limit may run through a band here, so the marks and centres of H 1s may depend on it.", "The remaining notes are on the crystal's structure and ground state.", "Its volume ends 7% smaller than in the measured structure from which it began. The calculation leaves out thermal and zero-point expansion."]}, "run_times": {"this_property": ["Our DFT code, r²SCAN+rVV10 single point with density of states (54 atoms, 36 k-points, 336-point k-mesh for the density of states): 4.1 min on 16 vCPUs (Intel Xeon)."]}}